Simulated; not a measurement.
{"formula": "LaNiAuSi2", "space_group": "I-4m2", "property": "electric field gradients and quadrupole couplings", "method": {"name": "r²SCAN", "program": "our DFT code", "known_error": "These runs use's own PAW data, which differ from the ground state's."}, "notes": ["The gradients are for atoms at rest. Vzz is the tensor's principal value of largest size. A coupling is the size of eQVzz/h, for the isotope's tabulated quadrupole moment Q (Stone, IAEA, INDC(NDS)-0833, 2021).", "Spin–orbit coupling is left out, which can move the gradients at and beside Au. In our tests it moved some heavy elements' by next to nothing, and Bi's in Bi₂Se₃ by over half."], "caution": "Some of these results are doubtful; see the notes after them.", "structure": {"cell": {"a": 4.228, "c": 10.012}, "sites": [["La", "2a", 0, 0, 0], ["Ni", "2c", 0, 0.5, 0.25], ["Au", "2d", 0, 0.5, 0.75], ["Si", "4e", 0, 0, 0.3787]], "relaxed_in": "r²SCAN", "starting_structure": "a calculated one from the Open Quantum Materials Database"}, "values": {"sites": {"La": {"Vzz_1e21_V_per_m2": 0.43, "asymmetry": 0.0, "isotope": "139La", "quadrupole_coupling_size_MHz": 2.12, "highest_NQR_line_MHz": 0.454}, "Ni": {"Vzz_1e21_V_per_m2": 0.22, "asymmetry": 0.0, "isotope": "61Ni", "quadrupole_coupling_size_MHz": 0.862, "highest_NQR_line_MHz": 0.431}, "Au": {"Vzz_1e21_V_per_m2": -3.87, "asymmetry": 0.0, "Vzz_axis": "along c", "isotope": "197Au", "quadrupole_coupling_size_MHz": 51.2, "highest_NQR_line_MHz": 25.6}, "Si": {"Vzz_1e21_V_per_m2": 1.72, "asymmetry": 0.95}}}, "ground_state": {"method": "r²SCAN", "program": "our DFT code", "energy_above_hull_meV_per_atom": 63, "magnetic_order": "none"}, "notes_on_the_results": {"notes": ["By Löwdin's projections in our DFT code, Au's d orbitals hold 9.51 electrons, and dxy + dx²−y² − (dxz + dyz)/2 − dz² is +0.02, with z along the axis of Vzz. These counts move charge from anions to cations, so they compare only between sites with like neighbours, and to about 0.03 electron. A positive imbalance makes Vzz more positive, but uneven p orbitals, which aren't counted, often outweigh it.", "The gradient at Au is less sure than the known error says. Those of linear gold(I) were 11 to 38% too small, and those of square-planar gold(III) up to 1.9 mm/s off, most of all where the measured one is near zero.", "The gradient at Ni is less sure than the known error says. In our repeats of gradients over 0.3 × 10²¹ V/m² that passed our other checks, our DFT code's and VASP's sizes differed by over a quarter at 17 of 48 sites of Ni, against 4% of the sites of most other elements.", "At La, Ni and Si, a coarser mesh of k-points may change the gradient by up to a quarter, or by 0.04 × 10²¹ V/m² where it is small.", "Where the asymmetry is near 1, Vzz's sign and axis say little."]}, "run_times": {"this_property": ["Our DFT code, r²SCAN single point with electric field gradients (5 atoms, 4,608 k-points): 26 s on 4 vCPUs (Intel Xeon).", "Our DFT code, r²SCAN single point with electric field gradients on a coarser k-mesh as a check (5 atoms, 2,025 k-points): 18 s on 4 vCPUs (Intel Xeon).", "Our DFT code, r²SCAN single point (5 atoms, 972 k-points): 18 s on 4 vCPUs (AMD EPYC).", "Together these used 4.1 vCPU-minutes."]}}